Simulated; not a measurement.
{"formula": "La2Pd3CuGa4", "space_group": "P-4m2", "property": "Bader charges", "method": {"name": "r²SCAN, with Bader's analysis of the density", "program": "our DFT code", "known_error": "In our tests on over 100 crystals, our DFT code's and VASP's mean charges of an element differed by 0.01 e in the median, and by about 0.3 e at most, in perchlorates, where our DFT code's match a calculation with all the electrons."}, "notes": ["Sites are numbered by element in the order of the structure's list, and are given only where an element's atoms differ by 0.05 e or more.", "A Bader charge is not an oxidation state: in a salt it's usually smaller, and in an alloy it also counts how the atoms share the space.", "Our own script averages the atoms' charges, and gives any maximum of the density on a bond between two like atoms of a non-metal or metalloid to those atoms.", "Electrons between the atoms, as in an electride, count as an atom's unless the density has a maximum there."], "values": {"mean_charges_e": {"La": 1.59, "Pd": -1.02, "Cu": -0.39, "Ga": 0.07}, "charges_of_unlike_sites_e": {"Pd1": -0.88, "Pd2": -1.09, "Ga1": 0.14, "Ga2": 0.13, "Ga3": 0.0}, "mean_basin_volumes_Å3": {"La": 22.1, "Pd": 22.1, "Cu": 16.6, "Ga": 16.6}}, "structure": {"cell": {"a": 4.4, "c": 10.001}, "sites": [["La", "2g", 0, 0.5, 0.2474], ["Pd", "1a", 0, 0, 0], ["Pd", "2g", 0, 0.5, 0.6296], ["Cu", "1b", 0.5, 0.5, 0], ["Ga", "1c", 0.5, 0.5, 0.5], ["Ga", "1d", 0, 0, 0.5], ["Ga", "2g", 0, 0.5, 0.8795]], "relaxed_in": "r²SCAN", "starting_structure": "a calculated one from the Alexandria database"}, "ground_state": {"method": "r²SCAN", "program": "our DFT code", "energy_above_hull_meV_per_atom": 13, "magnetic_order": "none"}, "run_times": {"this_property": ["Our DFT code, r²SCAN single point with Bader charges (10 atoms, 486 k-points): 63 s on 4 vCPUs (AMD EPYC)."]}}